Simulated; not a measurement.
{"material": "amorphous W₅₂Ni₃₇Al₁₁", "nominal_atomic_percent": {"Al": 11.0, "Ni": 37.0, "W": 52.0}, "how_its_cells_were_made": "The learned potential PET-MAD-S 1.6 cooled 6 melts of about 100 atoms (starting temperature 2700 to 3100 K) at 30 to 34 K/ps, with its pressure corrected to DFT's, to 45% of their starting temperature, and then to 300 K in a few ps. VASP, in r²SCAN at one k-point, without spin, then relaxed each glass's atoms and volume at 0 K. So fast a quench leaves more disorder than a real glass has, and the composition may really crystallise or unmix.", "cell": "Number 2 of 5. One cell's values scatter about the glass's.", "atoms_in_the_cell": {"Al": 10, "Ni": 36, "W": 50}, "structure": {"method": "A learned potential's quench, relaxed in r²SCAN by VASP.", "cubic_cell_side_angstrom": 11.003, "positions_angstrom": {"Al": [[8.5, 1.26, 1.89], [7.05, 6.64, 10.0], [5.64, 2.14, 10.47], [0.95, 0.35, 4.11], [9.46, 9.71, 10.9], [4.27, 9.58, 6.16], [6.07, 8.23, 1.26], [2.65, 1.96, 7.36], [5.45, 8.64, 8.37], [2.44, 6.82, 5.25]], "Ni": [[0.33, 8.38, 7.22], [2.78, 0.56, 5.51], [7.48, 8.99, 9.83], [2.78, 5.79, 9.53], [6.74, 10.66, 8.0], [6.76, 6.03, 1.35], [2.02, 6.42, 2.86], [7.03, 4.2, 9.77], [3.64, 0.95, 0.25], [1.27, 4.95, 4.73], [6.37, 2.11, 3.65], [5.49, 4.58, 5.8], [5.4, 0.2, 5.09], [10.85, 1.8, 2.57], [10.37, 0.83, 0.25], [7.31, 6.2, 5.31], [5.93, 0.71, 1.63], [7.69, 3.7, 5.0], [9.8, 3.16, 1.02], [8.5, 0.18, 6.43], [2.43, 10.34, 7.67], [1.24, 7.62, 9.49], [7.21, 1.96, 8.67], [3.78, 8.23, 3.89], [4.34, 6.51, 1.94], [8.44, 7.77, 0.9], [7.26, 7.19, 7.72], [2.64, 4.71, 1.2], [7.75, 0.68, 10.7], [8.97, 3.39, 3.11], [7.62, 10.0, 1.5], [0.3, 9.81, 9.09], [4.57, 7.58, 10.39], [0.78, 9.27, 0.37], [5.99, 7.2, 3.59], [5.62, 9.6, 3.2]], "W": [[3.87, 0.51, 3.16], [1.47, 8.93, 2.94], [7.57, 10.87, 3.95], [0.78, 5.91, 7.34], [10.79, 7.08, 1.49], [1.48, 0.92, 9.57], [1.73, 9.28, 5.52], [7.0, 9.0, 5.75], [9.85, 7.47, 9.59], [3.14, 3.23, 9.78], [0.51, 5.18, 10.49], [8.96, 9.24, 7.78], [9.43, 0.55, 8.84], [2.94, 9.6, 9.91], [9.28, 2.88, 9.77], [3.68, 9.44, 1.4], [5.0, 7.0, 6.05], [5.55, 10.33, 10.57], [6.13, 4.7, 3.34], [0.22, 0.43, 6.81], [1.61, 0.3, 1.49], [4.93, 4.9, 0.0], [9.32, 7.09, 6.42], [4.42, 2.89, 1.82], [1.17, 2.75, 0.46], [4.18, 2.57, 5.11], [9.27, 2.58, 7.04], [0.64, 3.34, 8.35], [2.35, 7.19, 0.59], [5.05, 5.77, 8.38], [10.12, 10.07, 2.48], [0.17, 4.63, 2.53], [2.96, 7.64, 7.73], [8.21, 8.32, 3.44], [9.53, 1.55, 4.6], [8.95, 5.32, 0.41], [0.89, 2.76, 5.58], [10.85, 7.06, 4.2], [9.91, 4.71, 5.57], [2.16, 2.68, 3.17], [10.03, 9.58, 5.13], [6.99, 3.39, 1.29], [4.43, 0.58, 8.63], [5.06, 3.17, 8.02], [9.43, 5.19, 8.64], [8.64, 5.81, 3.14], [3.64, 4.82, 3.83], [3.04, 4.59, 6.86], [6.65, 1.9, 6.24], [7.39, 4.55, 7.3]]}}, "density": {"method": "The volume that VASP's r²SCAN gave after the learned potential's quench.", "known_error": "Against 31 measured amorphous metals it was 3% high on average, and its root-mean-square error in a change was 9%.", "g_per_cm3": 14.4}, "resistivity": {"method": "Calculated by the Kubo–Greenwood formula, in r²SCAN without spin, by our plane-wave PAW DFT code, at 500 eV on a shifted 3×3×3 mesh. The formula's delta function is broadened to a half-width of 0.1 eV at 1/e of its height. The conductivity is averaged over the axes. The structure is VASP's relaxed one, with no thermal motion, so the temperature enters only by the Fermi function. Spin–orbit coupling, localisation beyond the cell, and a real sample's impurities, voids and surfaces are left out.", "known_error": "It narrowly missed our bar on 93 measured amorphous metals with under 40% of Mn, Fe and Co. It was about 10% low on average, and the root-mean-square error of the logarithm was 26% (32% among films), against 53% for one constant. By a split made afterwards, the 71 that are based on transition metals give 21% against 28%, with 83% of clearly different pairs in the right order, where our bar is 85%. All ten that measure over 300 µΩ cm came out at 0.4 to 0.7 of that. Only one of the 93 held nitrogen, and none was a boride or phosphide of an early transition metal.", "at_300_k_microohm_cm": 149.0, "at_other_broadenings_microohm_cm": {"0.05 eV": 150.0, "0.2 eV": 144.0, "0.4 eV": 142.0}, "notes_on_the_results": {"cautions": ["Among the checked alloys that were calculated at 100 to 200 µΩ cm, one constant did as well as this method (22%), so a small difference from another such alloy may not be real."]}}, "density_of_states": {"method": "Our sums over the same levels, in r²SCAN without spin, by our plane-wave PAW DFT code, each broadened by exp(−x²/s²) with s = 0.15 eV, and counting both spins.", "known_error": "It wasn't checked against measurements. A measured Sommerfeld coefficient is larger than the bare one, by the electrons' coupling to vibrations and spins.", "at_the_fermi_level_per_ev_and_atom": 0.73}, "run_times": ["r²SCAN ground state and Kubo–Greenwood sums in our DFT code (96 atoms): 237 s on 16 vCPUs (AMD EPYC)."]}